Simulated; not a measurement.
{"formula": "Ca3AsCl3", "space_group": "Pm-3m", "property": "point defect", "of": {"defect": "La on Ca's site"}, "method": {"name": "r²SCAN+rVV10 supercell at one k-point, searched from several starting structures in PBEsol, corrected for its size, and set against HSE06's band edges", "program": "VASP 6.6.1, with our DFT code for the band edges and the permittivity, and pydefect 0.10.1 for the correction", "known_error": "Twenty donors' levels were 0.15 eV from measured ones on average, but the seven deeper than 0.1 eV were 0.4 off and the worst 1.4; formation energies were 0.5 eV off for Schottky and Frenkel pairs, nearly all in halides, and a like calculation of neutral oxygen vacancies was 0.8 eV off."}, "notes": ["Charges from +1 to −3 were calculated, in a supercell of 56 atoms whose images lie 11.4 Å apart. There, at one k-point, VASP relaxed 16 defect structures with PBEsol, and then, with r²SCAN+rVV10, the best at each charge that the defect held. A relaxation stops, often at its first step in the second functional, once it is predicted to gain under 4 meV more in the first or 8 meV in the second, and that gain is counted. One that runs out of steps may have up to 50 meV left. The size correction (after Kumagai and Oba) uses a static permittivity of 9.4.", "Where La has a partly filled d or f shell, its levels are less sure, since r²SCAN misplaces such a shell.", "The remaining notes are on the crystal's structure and ground state.", "The gap in r²SCAN+rVV10 is typically 20 to 30% too narrow, by our tests."], "caution": "Some of these results are doubtful; see the notes after them.", "structure": {"cell": {"a": 5.716}, "sites": [["Ca", "3c", 0, 0.5, 0.5], ["As", "1b", 0.5, 0.5, 0.5], ["Cl", "3d", 0.5, 0, 0]], "relaxed_in": "r²SCAN+rVV10", "starting_structure": "a calculated one from the Materials Project"}, "values": {"host_band_gap_eV": 2.73, "stable_charges": [1, 0], "further_charges_may_be_stable": true, "transition_levels": [{"charges": "+1/0", "above_valence_band_eV": null, "below_conduction_band_eV": null}], "formation_energy_with_fermi_level_at_valence_band_top_eV": {"+1": -1.05, "0": null, "-1": 3.71, "-2": 7.08}, "formation_energy_with_fermi_level_in_mid_gap_eV": 0.32, "growth_for_these_energies": {"favours_the_defect": "most", "chemical_potentials_from_elements_at_0_K_eV": {"La": 0.0, "Ca": -0.05}, "in_equilibrium_with": ["elemental La", "solid CaCl₂ (structure by analogy)", "solid La₆As₅Cl from Alexandria"]}, "unpaired_electrons": {"+1": 0, "0": 1}}, "ground_state": {"method": "r²SCAN+rVV10", "program": "our DFT code", "energy_above_hull_meV_per_atom": 0, "magnetic_order": "none"}, "notes_on_the_results": {"notes": ["Aligned by the mean electrostatic potential, HSE06's valence-band top lies 0.29 eV below r²SCAN+rVV10's, and its conduction-band bottom 0.31 eV above r²SCAN+rVV10's, whose gap is 2.12 eV with the supercell's settings. Unless it is said below, a deep level stays put while those edges move, so its depth changes by that edge's shift.", "It isn't known whether the defect can turn negative.", "At a charge of +1, it has 2 As at 2.88 Å and 4 Cl at 2.88 Å, where Ca had 2 As at 2.86 Å and 4 Cl at 2.86 Å. At a charge of 0 the defect has the localised electron. 43% of its orbital is on one La, with 34% in all on five Ca, up to 5.7 Å away. The La's 2 bonds to As, of 2.88 Å, lengthen by 0.03 Å, and its 4 bonds to Cl, of 2.88 Å, lengthen by 0.02 Å.", "The following capture's numbers are only for information, and aren't settled, since the energy of one of its two charges isn't. At a charge of 0 the defect can capture a hole from the valence-band top, which frees 2.03 eV. The atoms then move, by 1.0 amu^½ Å in mass-weighted distance, and give 0.32 eV to phonons, so the emission peaks at 1.71 eV. Of that relaxation, 0.21 eV is the correction for the cell's size, mostly for the ions' polarisation beyond it. The motion and its forces are only those within the cell. By the forces that set off that motion, the phonons' mean energy is 31 meV, and so the Huang–Rhys factor is 10. That makes the band 0.24 eV wide at half its height in the cold, and 0.32 eV at 300 K. The two states' parabolas cross 2.3 eV up, which is the classical barrier to capture without light. Any error in HSE06's gap passes into these energies.", "At a charge of 0 the electron settles on La, whose empty 4f levels r²SCAN puts too low, so that charge's energy and levels aren't settled.", "These numbers aren't settled, and are only for information. With the Fermi level at the valence-band top, the formation energy came out at 0.98 eV at a charge of 0. A localised carrier's energy is from an orbital of the distorted cell without it, and moves with its band edge from r²SCAN to HSE06. Counted from the valence-band top, the runs put the level (+1/0) at 2.03 eV.", "Cl₂ is taken as no richer than at 1000 K and 1 bar, and all else is at 0 K. With the Fermi level less than 1.05 eV above the valence-band top its energy is below zero, so it would form until it had pushed the Fermi level back.", "At a charge of −2, where it isn't stable, the last carriers may be the band's own, which only so small a cell holds near the defect. Only the nearest neighbours are listed, so longer bonds may be left out. HSE06 often makes so wide a gap too narrow, by a few tenths of an eV or, in the widest, by over 2 eV, so levels may lie further from one edge or both than is given, and one just inside the true gap may be missed. The edges' error also passes into the formation energies of charged states, and of those with a shallow or localised carrier."]}, "run_times": {"this_property": ["Our DFT code, r²SCAN single point, 2 runs (7 atoms): 3 s (54 k-points) and 5 s (256 k-points) on 4 vCPUs (Intel Xeon).", "Our DFT code, r²SCAN single point with band energies, 3 runs (7 atoms): from 3 s (54 k-points, bands at 3 k-points) to 6 s (54 k-points, bands at 36 k-points) on 4 vCPUs (Intel Xeon), summing to 13 s.", "Our DFT code, HSE06 single point (7 atoms, 54 k-points): 40 s on 16 vCPUs (Intel Xeon).", "Our DFT code, r²SCAN DFPT Γ-point phonons, permittivity and Born charges with their ground state (7 atoms, 5×5×5 k-mesh, 6×6×6 k-mesh for the field's response in a reduced basis): 52 s on 16 vCPUs (Intel Xeon).", "pydefect, finite-size charge corrections, 23 runs: 2 to 4 s each on 4 vCPUs (AMD EPYC), summing to 55 s.", "Its runs, timed or not, include those on the perfect crystal, and any on an element, but not those behind its hull of competing phases."]}}